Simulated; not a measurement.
{"formula": "YN0.233S0.767", "space_group": "Fm-3m", "property": "random alloy", "of": {"alloy": "YN1-xSx", "x": 0.767}, "method": {"name": "r²SCAN on a special quasirandom cell of 60 atoms, at 0 K and without the entropy of mixing", "program": "The DFT code, and icet 4.0 for the arrangement", "known_error": "We have no test on such alloys, and in our tests on eight alloys of two metals, the mixing energy missed the measured or fitted one by 17 meV per atom on average, and by 48 in Cu–Au."}, "notes": ["N and S differ by an odd number of valence electrons. The cell has no spin and no defect to compensate that, where a real alloy may trap or compensate its carriers.", "Neither end member was found to have moments, and the cell was calculated without spin.", "The distances are means over each shared site's 6 nearest atoms.", "The formation energy is relative to hcp Y (ferromagnetic in r²SCAN, unlike the real metal; the moments lower that metal by about 40 meV per Y atom), N₂ molecules and orthorhombic S₈."], "structure": {"cell": {"a": 5.398}, "sites": [["Y", "4a", 0, 0, 0], [{"N": 0.233, "S": 0.767}, "4b", 0.5, 0.5, 0.5]], "relaxed_in": "r²SCAN", "starting_structure": "one between the relaxed YN and YS, both begun in the structure of YN, which is a measured one from the Crystallography Open Database"}, "values": {"mixing_energy_meV_per_atom": 50.9, "interaction_parameter_eV_per_shared_site": 0.569, "formation_energy_eV_per_atom": -2.142, "density_g_per_cm3": 4.93, "volume_Å3_per_atom": 19.66, "volume_above_vegards_law_percent": 1.1, "mean_nearest_neighbour_distances_Å": {"Y–N": 2.52, "Y–S": 2.76}}, "ground_state": {"method": "r²SCAN", "program": "dft", "energy_above_hull_meV_per_atom": 51}, "notes_on_the_results": {"notes": ["The cell has no gap in r²SCAN, so HSE06 wasn't run.", "The mixing energy takes the end members on the cell's own k-points, and would be 50.3 meV per atom with them on their usual meshes. In our tests on small cells of metals, the k-points left errors of up to 4 meV per atom in the mixing energy.", "The structure is the supercell's average, in YN's symmetry, and the atoms lie up to 0.38 Å from its sites. A learned potential took the relaxation's first steps, and DFT finished it."]}, "run_times": {"this_property": ["r²SCAN single point, 3 runs (2 atoms): from 4 s (3,456 k-points) to 5 s (7×7×7 k-mesh, spin-polarised) on 4 vCPUs (AMD EPYC), summing to 13 s.", "r²SCAN relaxation (2 atoms, 9×9×9 k-mesh, 4 steps): 4 s on 4 vCPUs (AMD EPYC).", "r²SCAN single point with band energies, 2 runs (2 atoms, 9×9×9 k-mesh): 3 s (bands at 146 k-points) and 3 s (bands at 5 k-points) on 4 vCPUs (AMD EPYC).", "The learned potential PET-MAD, first guess at the structure, which DFT may not use (2 atoms): 8 s on 4 vCPUs (Intel Xeon).", "r²SCAN single point, 6 runs (2 atoms): from 4 s (6×6×6 k-mesh, spin-polarised) to 15 s (2,880 k-points) on 4 vCPUs (AMD EPYC), summing to 45 s.", "r²SCAN single point (60 atoms, 96 k-points): 2.2 min on 16 vCPUs (AMD EPYC).", "r²SCAN relaxation, 2 runs (2 atoms, 4 steps): 8 s (13×13×13 k-mesh) and 9 s (17×17×17 k-mesh) on 4 vCPUs (AMD EPYC).", "r²SCAN relaxation (60 atoms, 48 k-points, 5 steps): 2.6 min on 16 vCPUs (AMD EPYC).", "r²SCAN single point with band energies (2 atoms, 1,024 k-points, bands at 177 k-points): 5 s on 4 vCPUs (AMD EPYC).", "The learned potential PET-MAD, relaxations of the shaken end members, with the choice of their supercell (60 atoms): 30 s on 4 vCPUs (AMD EPYC).", "icet and the learned potential PET-MAD, search for a special quasirandom structure, and its relaxation to start DFT from (60 atoms): 48 s on 4 vCPUs (AMD EPYC).", "Together these used 90 vCPU-minutes.", "Its runs, timed or not, include those on its pure end members."]}}